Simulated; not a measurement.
{"formula": "Ba6BiSb2P", "space_group": "P2_1/c", "property": "relaxed structure and formation energy", "method": {"name": "r²SCAN+rVV10", "program": "dft"}, "notes": ["A learned potential took the relaxation's first steps, and DFT finished it. No distortion of lower symmetry was looked for, except any that an order of spins or orbitals brings, so the crystal may be unstable against one.", "The values with spin–orbit coupling rest on a further run, with no atom moved. All the others leave it out.", "The hull is built from a list of measured and predicted phases of these elements, in the same method. Most of those were relaxed by a learned potential and then loosely by DFT, which in a few left the potential's cell as it was.", "Without spin–orbit coupling, which lowers free atoms of Tl, Pb, Bi and Po, the cohesive energy is too high.", "A label such as Ba1 counts that element's sites, in the structure's order.", "Our list of phases has no other structure of this formula, so none was compared.", "Without spin–orbit coupling, the gap in r²SCAN+rVV10 of a compound of Pb, Bi or Po can be far wider than the real one, as it is in PbTe and Bi₂Te₃.", "With spin–orbit coupling a gap in r²SCAN+rVV10 is usually too narrow, so it needn't be nearer the real one than the gap without."], "structure": {"cell": {"a": 8.421, "b": 9.082, "c": 14.518, "beta": 125.22}, "sites": [["Ba", "4e", 0.1284, 0.1771, 0.4326], ["Ba", "4e", 0.2543, 0.6977, 0.4262], ["Ba", "4e", 0.4099, 0.0759, 0.2615], ["Bi", "2a", 0, 0, 0], ["Sb", "4e", 0.22, 0.0816, 0.7485], ["P", "2d", 0.5, 0, 0.5]], "relaxed_in": "r²SCAN+rVV10", "before_relaxation": {"source": "a calculated one from the Alexandria database", "space_group": "P2_1/c", "cell": {"a": 8.477, "b": 9.147, "c": 14.705, "beta": 124.75}, "sites": [["Ba", "4e", 0.1289, 0.1755, 0.4333], ["Ba", "4e", 0.2522, 0.6984, 0.4241], ["Ba", "4e", 0.4081, 0.074, 0.2617], ["Bi", "2a", 0, 0, 0], ["Sb", "4e", 0.2177, 0.0819, 0.7471], ["P", "2d", 0.5, 0, 0.5]]}}, "values": {"formation_energy_eV_per_atom": -1.195, "energy_above_hull_meV_per_atom": 67, "cohesive_energy_eV_per_atom": 3.7, "band_gap_eV": 0.97, "gap_is_direct": true, "least_direct_gap_eV": 0.97, "density_g_per_cm3": 4.79, "volume_Å3_per_atom": 45.35, "magnetic_order": "none", "formation_energy_with_spin_orbit_eV_per_atom": -1.195, "band_gap_with_spin_orbit_eV": 0.73, "least_direct_gap_with_spin_orbit_eV": 0.77, "dimensions_of_bonding": 3, "is_polar": false, "nearest_neighbours_Å": {"Ba–P": 3.13, "Ba–Bi": 3.41, "Ba–Sb": 3.45}, "neighbours": {"Ba1": "1 P at 3.13 Å, 1 Bi at 3.46 Å, 3 Sb (1 at 3.49, 1 at 3.86 and 1 at 4.28 Å) and 1 Ba at 4.27 Å", "Ba2": "1 P at 3.23 Å, 1 Bi at 3.41 Å, 3 Sb (1 at 3.51, 1 at 3.84 and 1 at 4.35 Å) and 2 Ba at 4.24 and 4.27 Å", "Ba3": "1 P at 3.16 Å, 1 Bi at 3.42 Å and 2 Sb at 3.45 and 3.51 Å [BaPBiSb₂, with angles of 89 to 139°]", "Bi": "6 Ba (2 at 3.41, 2 at 3.42 and 2 at 3.46 Å) [octahedron, angles 82 to 98°]", "Sb": "8 Ba at 3.45 to 4.35 Å", "P": "6 Ba (2 at 3.13, 2 at 3.16 and 2 at 3.23 Å) [PBa₆ octahedron, angles 83 to 97°]"}, "lowest_mixture_of_other_formulas": [{"formula": "Ba3Sb2", "space_group": "Pnma", "share_of_atoms": 0.5, "formation_energy_eV_per_atom": -1.299, "structure_is_from": "our own calculations"}, {"formula": "Ba3BiP", "space_group": "Pnma", "share_of_atoms": 0.5, "formation_energy_eV_per_atom": -1.223, "structure_is_by_analogy": true}], "energy_above_that_mixture_meV_per_atom": 67}, "notes_on_the_results": {"notes": ["The formation energy is relative to bcc Ba, rhombohedral Bi, rhombohedral Sb and black P (measured enthalpies usually start from red P or else from white P, which lies higher).", "No moments survive from a start with parallel spins.", "The band gap is direct, at Γ. The valence bands are as high at the zone-boundary point k = (0.5, 0.5, −0.5), to within 0.01 eV. Here k is in the reciprocal axes of the conventional cell.", "Spin–orbit coupling changes the gap by at most a third, and on average narrows the direct gaps by under a third of the least one, so the bands are taken not to be inverted by it."], "on_the_method": {"known_error": "On compounds with a large volume per atom in our tests, it missed measured formation enthalpies by 0.06 eV per atom and volumes by 1.7% on average. Its competing phases and elements may have used any of our builds. Put on one zero, their energies agreed within 0.13 meV per atom in nine of ten, but about one magnetic run in fifty ended in another state."}}, "run_times": {"relaxation_and_ground_state": ["The learned potential PET-MAD, first guess at the structure, which DFT may not use (20 atoms): 16 s on 4 vCPUs (AMD EPYC).", "r²SCAN+rVV10 single point, 2 runs (20 atoms): 15 s (18 k-points) and 16 s (12 k-points, spin-polarised) on 16 vCPUs (AMD EPYC).", "r²SCAN+rVV10 relaxation, 2 runs (20 atoms): 19 s (54 k-points, 2 steps) and 36 s (24 k-points, 8 steps) on 16 vCPUs (AMD EPYC).", "r²SCAN+rVV10 single point with band energies, 2 runs (20 atoms, 36 k-points): 28 s (bands at 37 k-points) and 39 s (bands at 78 k-points) on 16 vCPUs (AMD EPYC).", "r²SCAN+rVV10+SOC single point with band energies, 2 runs (20 atoms, 18 k-points): 32 s (bands at 11 k-points) and 44 s (with a search for the band edges over many further k-points) on 16 vCPUs (AMD EPYC).", "Together these used 62 vCPU-minutes."]}}